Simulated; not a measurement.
{"formula": "CsW2O2F9", "space_group": "P2/c", "property": "relaxed structure and formation energy", "method": {"name": "r²SCAN", "program": "dft", "known_error": "On oxides and halides in our tests, it missed measured formation enthalpies by 0.07 eV per atom and volumes by 1% on average. Its competing phases and elements may have used any of our builds. Put on one zero, their energies agreed within 0.13 meV per atom in nine of ten, but about one magnetic run in fifty ended in another state."}, "notes": ["The values with spin–orbit coupling rest on a further run, with no atom moved. All the others leave it out.", "The hull is built from a list of measured and predicted phases of these elements, in the same method. Most of those were relaxed by a learned potential and then loosely by DFT, which in a few left the potential's cell as it was.", "In our tests the cohesive energies of 22 transition metals missed by 0.4 eV per atom on average, and a compound carries its elements' errors in proportion.", "A label such as F1 counts that element's sites, in the structure's order.", "The formation energy is relative to bcc Cs, bcc W, O₂ molecules and F₂ molecules.", "Our list of phases has no other structure of this formula, so none was compared.", "In a wide-gap oxide of Ti, V, Nb, Ta, Mo or W, the gap in r²SCAN is typically 0 to 15% below the measured edge of absorption, by our tests."], "structure": {"cell": {"a": 6.085, "b": 5.627, "c": 14.602, "beta": 109.41}, "sites": [["Cs", "2e", 0, 0.2074, 0.25], ["W", "4g", 0.3536, 0.2423, 0.6021], ["O", "4g", 0.2373, 0.3425, 0.4873], ["F", "2f", 0.5, 0.8877, 0.25], ["F", "4g", 0.1224, 0.34, 0.6525], ["F", "4g", 0.2187, 0.0595, 0.0869], ["F", "4g", 0.3731, 0.1054, 0.9048], ["F", "4g", 0.4739, 0.4892, 0.3418]], "relaxed_in": "r²SCAN", "before_relaxation": {"source": "a calculated one from the Open Quantum Materials Database", "space_group": "P2/c", "cell": {"a": 5.655, "b": 5.125, "c": 13.901, "beta": 107.81}, "sites": [["Cs", "2e", 0, 0.1883, 0.25], ["W", "4g", 0.3488, 0.2457, 0.5988], ["O", "4g", 0.2272, 0.3726, 0.4804], ["F", "2f", 0.5, 0.9174, 0.25], ["F", "4g", 0.0996, 0.3362, 0.6573], ["F", "4g", 0.2042, 0.0889, 0.0772], ["F", "4g", 0.3533, 0.1059, 0.912], ["F", "4g", 0.4701, 0.4598, 0.3387]]}}, "values": {"formation_energy_eV_per_atom": -2.919, "energy_above_hull_meV_per_atom": 0, "cohesive_energy_eV_per_atom": 5.08, "band_gap_eV": 5.0, "gap_is_direct": false, "least_direct_gap_eV": 5.01, "density_g_per_cm3": 4.96, "volume_Å3_per_atom": 16.84, "magnetic_order": "none", "formation_energy_with_spin_orbit_eV_per_atom": -2.91, "band_gap_with_spin_orbit_eV": 4.95, "least_direct_gap_with_spin_orbit_eV": 4.95, "dimensions_of_bonding": 3, "is_polar": false, "nearest_neighbours_Å": {"W–O": 1.69, "W–F": 1.87, "Cs–F": 3.13}, "neighbours": {"Cs": "12 F at 3.13 to 3.57 Å and 2 O at 3.37 Å [2 more F at 4.17 Å]", "W": "1 O at 1.69 Å and 5 F (4 at 1.87 and 1 at 2.17 Å) [WOF₅ octahedron, uneven bonds, angles 80 to 100°]", "O": "1 W at 1.69 Å and 1 Cs at 3.37 Å", "F1": "2 W at 2.17 Å (141° apart) and 2 Cs at 3.53 Å", "F2": "1 W at 1.87 Å and 2 Cs at 3.13 and 3.57 Å", "F3, F4 and F5": "1 W at 1.87 Å and 1 Cs at 3.15 to 3.20 Å"}, "lowest_mixture_of_other_formulas": [{"formula": "CsWOF5", "space_group": "P1", "share_of_atoms": 0.571, "formation_energy_eV_per_atom": -2.967, "structure_is_from": "our own calculations"}, {"formula": "WOF4", "space_group": "I4", "share_of_atoms": 0.429, "formation_energy_eV_per_atom": -2.798, "structure_is_from": "the Materials Project"}], "energy_above_that_mixture_meV_per_atom": -24}, "notes_on_the_results": {"notes": ["DFT reaches this structure both by itself and after a learned potential has taken the relaxation's first steps. No distortion of lower symmetry was looked for, except any that an order of spins or orbitals brings, so the crystal may be unstable against one.", "Through its 1 O and 5 F, W shares a corner with 1 W (W–F–W 141°). That count leaves out Cs.", "No moments survive from a start with parallel spins.", "The band gap is indirect, from the zone-boundary point k = (0.5, 0.5, 0) to the zone-boundary point k = (0, 0.5, 0). The least direct gap lies at the zone-boundary point k = (0, 0.5, 0). Here k is in the reciprocal axes of the conventional cell."]}, "run_times": {"relaxation_and_ground_state": ["The learned potential PET-MAD, first guess at the structure, which DFT may not use (28 atoms): 16 s on 4 vCPUs (AMD EPYC).", "r²SCAN single point, 3 runs (28 atoms): from 16 s (24 k-points, spin-polarised) to 21 s (100 k-points) on 16 vCPUs (Intel Xeon), summing to 53 s.", "r²SCAN single point (28 atoms, 18 k-points): 14 s on 4 vCPUs (Intel Xeon).", "r²SCAN relaxation, 3 runs (28 atoms): from 10 s (18 k-points, 2 steps) to 24 s (24 k-points, 6 steps) on 16 vCPUs (Intel Xeon), summing to 46 s.", "r²SCAN single point with band energies, 3 runs (28 atoms, 24 k-points): from 10 s (bands at 9 k-points) to 24 s (bands at 76 k-points) on 16 vCPUs (Intel Xeon), summing to 49 s.", "r²SCAN+SOC single point with band energies (28 atoms, 18 k-points, bands at 13 k-points): 26 s on 16 vCPUs (Intel Xeon).", "Together these used 48 vCPU-minutes."]}}